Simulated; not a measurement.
{"subject": "a clean grain boundary", "material": "Al (fcc)", "boundary": "Σ25 (534)[11-2] symmetric tilt boundary", "method": "Plane-wave PAW DFT in our DFT code, at 0 K, without vibrations or spin–orbit coupling. The cell is a periodic bicrystal of 96 atoms, with two equivalent boundaries about 14 Å apart. r²SCAN relaxed its atoms (to 0.01 eV/Å, from a shaken start in place of the program's test for saddles) and its third vector, with the other two held at r²SCAN's bulk lattice. The boundary's energy is the bicrystal's excess over the perfect crystal, on the same k-points in the plane. The work of separation is the energy to part one boundary into two faces in the same repeat, so it has no plastic work and no larger reconstruction. The faces are as the cut leaves them, and may keep part of the boundary. r²SCAN relaxed the faces on a coarser mesh, and their energy is on the bicrystal's. The values in PBEsol and RPBE are single points on r²SCAN's structures, scaled evenly to each method's own bulk volume. The bicrystal's mesh has 264 k-points, a Gaussian smearing of 0.15 eV is extrapolated to none, and the smooth cutoff's middle is 450 eV in r²SCAN, 450 eV in PBEsol and 450 eV in RPBE. The search for lower electronic states was on for these energies.", "search": "Potentials only proposed the structures. 1,292 trials, many with annealing, varied the grains' slide and the boundary's number of atoms, in repeats of up to 2 coincidence cells. Most ran on the learned potential NEP89, and the learned potential PET-MAD ranked the best. The first two searches, which were independent, ended on the same energy. r²SCAN relaxed 5 candidates, and this is the lowest that ended soundly, or the simplest within 0.003 J/m² plus 0.7% of it. The cut is the weakest that the potential found among 73 flat and wavy ones, with the two weakest compared in r²SCAN.", "lab_check": "This sort missed its lab check, of clean boundaries in metals. The median of three of our higher-energy boundaries stood for a polycrystal. The energies were measured hot, and ours are at 0 K. Works of separation are unchecked.", "our_tests": "These are of samples from all our crystals. Of 62 boundaries searched again, about three times as long and from other seeds, 4 fell by 3 to 5% in energy and no other by over 1%. In 30, grains 1.7 times as thick changed the energy by 1.3% on average (at most 6.5%), and the excess volume by 0.03 Å (10% of its mean). Relaxing 13 again, with no symmetry and the program's own tolerances and test for saddles, left 12 within 0.5%, while one grain of the other transformed. On six, VASP's r²SCAN was within 3% of our DFT code's in the work of separation, and in the energy within 4%, or 0.003 J/m² for a twin of 0.02.", "geometry": {"relation": "The upper grain is the lower one turned by 180° about the boundary's normal.", "disorientation_deg": 51.7, "lower_grain's_directions": {"x": "[11-2]", "y": "[-571]"}, "r²SCAN_lattice_constants_A": [3.995, 3.995, 3.995], "in_series": ["symmetric tilt about [11-2], at 156.9° (the tilt angle, which is 0° on (1-10))"]}, "boundary_energy_J_m2": {"r²SCAN": 0.608, "PBEsol": 0.525, "RPBE": 0.463}, "work_of_separation_J_m2": {"r²SCAN": 1.47, "PBEsol": 1.63, "RPBE": 1.21}, "agreement": "The methods agree on the sign of the boundary's energy, and span 24% of r²SCAN's value. The methods agree on the sign of the work of separation, and span 29% of r²SCAN's value.", "r²SCAN_plain_faces": {"about": "r²SCAN relaxed the perfect crystal's slab, 14 Å thick or more and in its smallest repeat, at the flat cut on this plane that the potential found weakest. Where the grains' planes differ, it's the mean of their two slabs. The work to those faces is the work of that cleaving less the boundary's energy.", "work_of_cleaving_the_perfect_crystal_J_m2": 2.06, "work_of_separation_to_those_faces_J_m2": 1.46}, "r²SCAN_form": {"about": "A bond joins atoms within 3.41 Å. An atom is disturbed if its nearest shells, of twelve or more atoms, lie, as a root mean square, over a tenth of the shortest bond from their places in either grain. A hole's radius is the distance from its middle to the nearest nucleus. Counts are for one boundary.", "excess_volume_A3_per_A2": 0.4, "repeat_in_coincidence_cells": 1, "repeat's_area_A2": 56.4, "the_boundary's_plane_is": "a glide plane", "disturbed_atoms_per_nm2": 31.9, "net_bonds_missing_per_nm2": 17.7, "bonds_cut_in_separation_per_nm2": 31.9, "shortest_distances_A": {"bicrystal": {"Al–Al": 2.65}, "bulk": {"Al–Al": 2.82}}, "roomiest_hole's_radius_A": {"bicrystal": 2.32, "bulk": 2.0}}, "r²SCAN_sites": {"about": "The 12 most disturbed of the boundary's unlike sites, and then the bulk's.", "columns": ["element", "height_over_the_boundary_A", "in_each_repeat", "bonds", "shortest_bond_A", "mean_bond_A", "voronoi_volume_A3"], "rows": [["Al", 0.57, 2, 9, 2.65, 2.72, 16.4], ["Al", 1.87, 2, 11, 2.77, 2.87, 17.6], ["Al", 1.52, 2, 11, 2.69, 2.81, 16.6], ["Al", 1.75, 2, 12, 2.7, 2.84, 16.1], ["Al", 1.19, 2, 10, 2.66, 2.81, 17.4], ["Al", 2.27, 2, 11, 2.71, 2.84, 17.1], ["Al", 0.6, 2, 11, 2.76, 2.83, 16.9], ["Al", 0.56, 2, 12, 2.78, 2.94, 18.3], ["Al", 2.61, 2, 11, 2.69, 2.82, 16.9], ["Al", 2.93, 2, 12, 2.66, 2.84, 16.0], ["Al", 3.14, 2, 12, 2.77, 2.84, 16.2], ["Al", 3.45, 2, 12, 2.76, 2.84, 16.1], ["Al", "bulk", null, 12, 2.82, 2.82, 15.9]]}, "r²SCAN_other_forms": [{"repeat_in_coincidence_cells": 1, "boundary_energy_J_m2": 0.644, "excess_volume_A3_per_A2": 0.42}, {"repeat_in_coincidence_cells": 2, "boundary_energy_J_m2": 0.695, "excess_volume_A3_per_A2": 0.38}], "r²SCAN_structure": {"about": "The relaxed bicrystal, in Cartesian Å. One boundary lies at z = 13.96, and the other at about 0.", "cell": [[4.892, 0.0, 0.0], [1.631, 11.532, 0.0], [0.0, 0.0, 27.913]], "atoms": ["Al 1.25 3.72 0.57", "Al 1.21 6.52 0.57", "Al 3.67 5.22 0.61", "Al 3.71 2.52 1.20", "Al 1.21 1.07 1.53", "Al 5.32 11.17 1.76", "Al 2.86 9.76 1.87", "Al 5.28 8.46 2.28", "Al 2.88 7.06 2.62", "Al 5.27 5.61 2.93", "Al 2.82 4.27 3.14", "Al 5.30 2.90 3.46", "Al 2.86 1.52 3.73", "Al 0.41 0.11 4.01", "Al 4.46 10.27 4.28", "Al 2.03 8.90 4.56", "Al 4.49 7.51 4.87", "Al 2.04 6.13 5.15", "Al 4.47 4.74 5.44", "Al 2.03 3.35 5.71", "Al 4.48 1.97 5.99", "Al 2.03 0.58 6.27", "Al 6.10 10.72 6.55", "Al 3.66 9.35 6.85", "Al 1.23 7.96 7.13", "Al 3.68 6.59 7.42", "Al 1.22 5.20 7.70", "Al 3.67 3.81 7.98", "Al 1.22 2.42 8.25", "Al 3.68 1.04 8.52", "Al 2.85 11.18 8.82", "Al 5.29 9.80 9.10", "Al 2.86 8.41 9.42", "Al 5.32 7.04 9.70", "Al 2.85 5.67 9.96", "Al 5.29 4.26 10.23", "Al 2.84 2.87 10.50", "Al 0.44 1.50 10.82", "Al 2.88 0.17 11.04", "Al 2.01 10.25 11.35", "Al 4.50 8.85 11.70", "Al 2.03 7.55 12.11", "Al 4.46 6.14 12.21", "Al 2.05 4.71 12.43", "Al 4.43 3.26 12.75", "Al 4.47 0.56 13.36", "Al 3.67 10.81 13.39", "Al 2.00 2.08 13.43", "Al 5.28 7.81 14.53", "Al 5.31 5.01 14.53", "Al 2.85 6.31 14.56", "Al 2.81 9.01 15.16", "Al 5.31 10.46 15.49", "Al 1.20 0.37 15.72", "Al 3.66 1.77 15.83", "Al 1.25 3.07 16.23", "Al 3.65 4.47 16.57", "Al 1.25 5.92 16.89", "Al 3.71 7.26 17.10", "Al 1.22 8.63 17.41", "Al 3.66 10.02 17.69", "Al 6.12 11.42 17.97", "Al 2.06 1.26 18.23", "Al 4.49 2.64 18.51", "Al 2.03 4.02 18.82", "Al 4.48 5.40 19.10", "Al 2.05 6.80 19.40", "Al 4.49 8.18 19.67", "Al 2.04 9.56 19.95", "Al 4.49 10.95 20.22", "Al 0.42 0.81 20.51", "Al 2.86 2.18 20.80", "Al 5.30 3.57 21.08", "Al 2.85 4.95 21.37", "Al 5.30 6.33 21.66", "Al 2.86 7.72 21.93", "Al 5.30 9.11 22.21", "Al 2.84 10.49 22.48", "Al 3.68 0.35 22.78", "Al 1.24 1.73 23.06", "Al 3.67 3.12 23.37", "Al 1.20 4.49 23.65", "Al 3.67 5.86 23.91", "Al 1.24 7.27 24.19", "Al 3.68 8.66 24.46", "Al 6.08 10.03 24.78", "Al 3.65 11.36 24.99", "Al 4.52 1.28 25.31", "Al 2.02 2.68 25.66", "Al 4.49 3.98 26.07", "Al 2.06 5.39 26.17", "Al 4.48 6.82 26.38", "Al 2.10 8.27 26.71", "Al 2.06 10.97 27.32", "Al 2.86 0.73 27.35", "Al 4.52 9.46 27.38"]}, "run_times": ["search for the boundary's low forms, on the learned potential NEP89 (in LAMMPS) and the learned potential PET-MAD, 2 runs: 430 to 479 s each on 16 vCPUs (Intel Xeon).", "r²SCAN relaxation of the bulk, in our DFT code (1 atoms): 8 s on 16 vCPUs (AMD EPYC).", "r²SCAN relaxation of one form of the boundary, with single points of it and of the perfect crystal, in our DFT code, 3 runs (96 atoms): 419 to 2,156 s each on 16 vCPUs (AMD EPYC, Intel Xeon).", "r²SCAN relaxation of one form of the boundary, with single points of it and of the perfect crystal, in our DFT code, 2 runs (192 atoms): 140 to 312 s each on 32 vCPUs (AMD EPYC, AMD EPYC 9755).", "r²SCAN single points of the bicrystal and the perfect crystal, in our DFT code, in which at least one calculation stopped for want of memory, 2 runs: 226 to 374 s each on 16 vCPUs (Intel Xeon).", "r²SCAN single points of the bicrystal and the perfect crystal, in our DFT code, 3 runs (96 to 192 atoms): 483 to 764 s each on 32 vCPUs (AMD EPYC 9755, Intel Xeon).", "search for the weakest cut, on the learned potential PET-MAD (96 atoms): 111 s on 16 vCPUs (AMD EPYC).", "r²SCAN relaxation and single point of the cleaved cell, in our DFT code, 2 runs (96 atoms): 462 to 504 s each on 32 vCPUs (AMD EPYC 9755).", "PBEsol relaxation of the bulk, in our DFT code (1 atoms): 8 s on 16 vCPUs (AMD EPYC).", "PBEsol single points of the bicrystal and the perfect crystal, in our DFT code, in which at least one calculation stopped for want of memory: 368 s on 16 vCPUs (Intel Xeon).", "PBEsol single points of the bicrystal and the perfect crystal, in our DFT code (96 atoms): 303 s on 32 vCPUs (Intel Xeon).", "PBEsol single point of the cleaved cell, in our DFT code (96 atoms): 420 s on 32 vCPUs (Intel Xeon).", "RPBE relaxation of the bulk, in our DFT code (1 atoms): 9 s on 16 vCPUs (AMD EPYC).", "RPBE single points of the bicrystal and the perfect crystal, in our DFT code, in which at least one calculation stopped for want of memory: 109 s on 16 vCPUs (AMD EPYC).", "RPBE single points of the bicrystal and the perfect crystal, in our DFT code (96 atoms): 829 s on 32 vCPUs (Intel Xeon).", "RPBE single point of the cleaved cell, in our DFT code (96 atoms): 164 s on 32 vCPUs (AMD EPYC).", "search for the perfect crystal's weakest flat cut, on the learned potential PET-MAD (50 atoms): 20 s on 8 vCPUs (AMD EPYC).", "r²SCAN relaxation and single point of the cleaved cell, in our DFT code (50 atoms): 113 s on 16 vCPUs (AMD EPYC)."]}